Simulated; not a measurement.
{"formula": "Sm3NiGaS7", "space_group": "P6_3", "property": "lattice thermal conductivity", "of": {"temperature_K": 600}, "method": {"name": "the phonons' Boltzmann equation with three-phonon, four-phonon and isotope scattering but none by spins, and wave-like tunnelling between branches, on forces from r²SCAN", "program": "Our DFT code, phono3py 4.13 and FourPhonon 1.3, with our own scripts for the force constants", "known_error": "In our test of r²SCAN near 300 K on 7 crystals with such strongly damped phonons, it was typically a factor of 1.4 from the measured value, and mostly too low. None of those was a metal or a magnet, or held hydrogen."}, "notes": ["The crystal is taken as perfectly ordered, and any mixing of its elements on one kind of site, as in a solid solution, would usually lower the conductivity, and greatly if their masses differ widely.", "The conductivity is a mean over directions, for the perfect lattice as it is at 0 K, whether or not that survives to this temperature.", "The force constants were fitted to the forces in 58 randomly displaced supercells, with Born charges found by perturbation theory in our DFT code with PBEsol+U, on the crystal as relaxed in that, with a U of 6.2 eV on Ni.", "The forces are those of the antiferromagnetic state that was calculated, at 0 K. Heat that the spins carry is left out, and so is their scattering of phonons. That scattering would lower the lattice's part, above all where the spins are disordered. In our test at 300 K, MnF₂, MnO and MnTe, and NiO and Fe₂O₃ with a U, came out at 0.7 to 1.4 times their measured conductivities, but Cr₂O₃ at 3.4 times.", "The strongest bonds set the cubic forces' share, which says little of a loosely held atom.", "The carriers' medians are weighted by the heat that each mode carries, and that of the free path needn't be the product of the other two. These medians follow whichever modes still carry the heat, so more scattering can raise them.", "Branches are counted from the lowest at each wavevector.", "The phonons' mesh has 225 wavevectors, and a listed mode's share of the heat is that of all its equivalent wavevectors together. The modes nearest Γ also stand for the longer waves that the mesh misses, so their shares, and those of the lowest frequencies, depend on the mesh.", "Tunnelling between branches is in the conductivity, and is left out of the shares of the heat and of the medians.", "The 4f levels of Sm, which scatter phonons and hold heat in a real crystal, are left out.", "An element's sites are numbered in the order in which the structure lists them.", "The heat capacity and the diffusivity too are the vibrations' alone.", "Wavevectors q are in the reciprocal axes of the conventional cell.", "Our tests of these vibrations against measurement had no crystal with a partly filled 4f shell in the core.", "The remaining notes are on the crystal's structure and ground state.", "Sm is calculated as trivalent, with its 4f electrons held in the core, so their moment and levels are left out. Its PAW file is pslibrary's, regenerated with an added f projector that was set by agreement with VASP.", "Sm's empty 4f level may really lie below the conduction band, and narrow the gap.", "r²SCAN can choose the wrong magnetic order, or give one to a crystal that really has none."], "caution": "Some of these results are doubtful; see the notes after them.", "structure": {"cell": {"a": 9.746, "c": 6.188}, "sites": [["Sm", "6c", 0.1566, 0.376, 0], ["Ni", "2a", 0, 0, 0.1732], ["Ga", "2b", "1/3", "2/3", 0.5755], ["S", "2b", "1/3", "2/3", 0.2132], ["S", "6c", 0.0896, 0.5671, 0.7262], ["S", "6c", 0.0984, 0.2288, 0.4121]], "relaxed_in": "r²SCAN", "starting_structure": "a calculated one from the Materials Project"}, "values": {"conductivity_W_per_m_K": 0.94, "conductivity_by_axis_W_per_m_K": {"a": 0.78, "b": 0.78, "c": 1.3}, "isotopically_pure_conductivity_W_per_m_K": 0.96, "conductivity_in_100_nm_grains_W_per_m_K": 0.8, "conductivity_by_axis_within_one_100_nm_grain_W_per_m_K": {"a": 0.68, "b": 0.68, "c": 1.0}, "frequency_below_which_heat_is_carried_in_100_nm_grains_cm-1": {"50%": 38, "90%": 100}, "percent_of_heat_by_the_lowest_three_branches_in_100_nm_grains": 69, "lattice_thermal_diffusivity_mm2_per_s": 0.49, "isochoric_heat_capacity_MJ_per_m3_K": 1.91, "heat_carriers": {"median_free_path_nm": 14, "median_speed_km_per_s": 2.2, "median_lifetime_ps": 6.6, "percent_of_heat_capacity_that_carries_half_the_heat": 0.49}, "frequency_below_which_heat_is_carried_cm-1": {"50%": 35, "90%": 87}, "percent_of_heat_by_frequency_cm-1": {"0 to 40": 59, "40 to 60": 19, "60 to 80": 9, "80 to 100": 5, "100 to 120": 2, "120 to 140": 2, "over 140": 4}, "percent_of_heat_by_branch": {"1": 28, "2": 27, "3": 20, "4": 4, "5": 2, "6": 1, "7 to 72": 18}, "modes_that_carry_the_most_heat": [{"branch": 3, "at": "q = (0, 0, 1/9)", "equivalent_wavevectors": 2, "frequency_cm-1": 27, "speed_km_per_s": 4.4, "lifetime_ps": 30, "percent_of_heat": 9.0}, {"branch": 1, "at": "q = (1/5, 0, 1/9)", "equivalent_wavevectors": 12, "frequency_cm-1": 23, "speed_km_per_s": 2.2, "lifetime_ps": 14, "percent_of_heat": 6.5}, {"branch": 2, "at": "q = (1/5, 0, 1/9)", "equivalent_wavevectors": 12, "frequency_cm-1": 26, "speed_km_per_s": 2.4, "lifetime_ps": 11, "percent_of_heat": 6.4}, {"branch": 1, "at": "q = (1/5, 0, 0)", "equivalent_wavevectors": 6, "frequency_cm-1": 20, "speed_km_per_s": 2.4, "lifetime_ps": 17, "percent_of_heat": 5.7}, {"branch": 2, "at": "q = (1/5, 0, 0)", "equivalent_wavevectors": 6, "frequency_cm-1": 21, "speed_km_per_s": 2.6, "lifetime_ps": 13, "percent_of_heat": 5.6}, {"branch": 3, "at": "q = (1/5, 0, 0)", "equivalent_wavevectors": 6, "frequency_cm-1": 34, "speed_km_per_s": 3.3, "lifetime_ps": 7.6, "percent_of_heat": 5.1}, {"branch": 3, "at": "q = (1/5, 0, 1/9)", "equivalent_wavevectors": 12, "frequency_cm-1": 43, "speed_km_per_s": 3.0, "lifetime_ps": 4.7, "percent_of_heat": 4.3}, {"branch": 1, "at": "q = (1/5, 0, 2/9)", "equivalent_wavevectors": 12, "frequency_cm-1": 34, "speed_km_per_s": 2.4, "lifetime_ps": 7.7, "percent_of_heat": 3.3}], "heat_capacity_weighted_anharmonic_linewidth_percent_of_frequency": 4.6, "cubic_forces_at_classical_thermal_displacements_percent_of_harmonic": 25, "four_phonon_percent_of_heat_carrying_phonons_scattering": 9, "tunnelling_percent_of_conductivity": 26}, "ground_state": {"method": "r²SCAN", "program": "our DFT code", "energy_above_hull_meV_per_atom": 0, "magnetic_order_without_4f_moments": "antiferromagnetic"}, "notes_on_the_results": {"notes": ["The conductivity would be 9% higher without four-phonon scattering, and unchanged in the relaxation-time approximation.", "Our own correction for the longest sound waves, which phono3py's mesh samples poorly, gives 13% of the conductivity.", "The grains' walls are taken to scatter every phonon. The conductivity in grains includes 0.24 W/(m K) of tunnelling, which was calculated again with the walls' scattering added to the modes' widths. The values by axis within one grain include tunnelling.", "Tunnelling isn't calculated again for the mean values without four-phonon scattering and with one isotope of each element, but is held at 0.24 W/(m K).", "By the fitted force constants, the lowest optical mode at Γ is 45 cm⁻¹, moving the atoms mostly perpendicular to c, with 87% of its kinetic energy on Sm and 12% on S; and the lowest mode of the waves that double the cell, at M, is 38 cm⁻¹, moving the atoms mostly perpendicular to c, with 73% of its kinetic energy on Sm and 19% on S (12% on S2). Under 40 cm⁻¹ the fit can be off by tens of cm⁻¹, and can hide a weak instability. A mode can be low because its atoms are heavy, so these shares needn't show which atom is held most loosely.", "At 600 K its phonons are strongly damped. Heat then also shifts their frequencies, which is left out, and can change the value by a third or more.", "A separate calculation of its harmonic spectrum, by frozen waves, found no imaginary mode at its own wavevectors.", "The remaining notes are on the crystal's structure and ground state.", "Without a U, the gap in r²SCAN of a compound with moments on an open d shell can be several times too narrow."]}, "run_times": {"this_property": ["Drawing of randomly displaced supercells: 2 s on 4 vCPUs (AMD EPYC).", "Our DFT code, r²SCAN single point, 62 runs (spin-polarised): from 25 s (72 atoms, 3 k-points) to 3.8 min (120 atoms, 12 k-points) on 16 vCPUs (AMD EPYC), summing to 66 min.", "Our DFT code, PBEsol+U single point (24 atoms, 36 k-points, spin-polarised): 1.9 min on 4 vCPUs (AMD EPYC).", "Our DFT code, PBEsol+U single point (24 atoms, 96 k-points, spin-polarised): 50 s on 16 vCPUs (AMD EPYC).", "Our DFT code, PBEsol+U relaxation (24 atoms, 36 k-points, spin-polarised, 7 steps): 2.5 min on 16 vCPUs (AMD EPYC).", "Our DFT code, PBEsol+U single point with band energies, 3 runs (24 atoms, 96 k-points, spin-polarised): from 58 s (bands at 9 k-points) to 1.9 min (bands at 59 k-points) on 16 vCPUs (AMD EPYC), summing to 4.1 min.", "Our DFT code, PBEsol+U DFPT permittivity and Born charges with their ground state (24 atoms, 45 k-points, 288-point k-mesh for the field's response in a reduced basis, spin-polarised): 7.3 min on 32 vCPUs (Intel Xeon).", "phono3py and FourPhonon, phonon Boltzmann transport with three-phonon scattering and randomly sampled four-phonon processes, after a fit of force constants to given forces (24 atoms, 225 three-phonon q-points): 5.2 min on 16 vCPUs (AMD EPYC).", "Together these used 25 vCPU-hours."]}}